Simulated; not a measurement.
{"formula": "C16H16N2O4", "space_group": "P-1", "property": "spin–orbit splittings at the band edges", "method": {"name": "r²SCAN with spin–orbit coupling", "program": "dft", "known_error": "In our tests on 11 semiconductors with no atom heavier than tellurium, r²SCAN's split-off energies were typically 5% under the measured ones (in Carrier and Wei, arXiv:cond-mat/0403409), while its gaps are usually too narrow, and its spin splittings have had only one test against measurement (Sakano et al., arXiv:1205.3005)."}, "notes": ["The bands, and so the gap, were made self-consistent with spin–orbit coupling, with no atom moved.", "The crystal has an inversion, which with time reversal keeps every level twofold, so no band's spins are split.", "Coordinates of k are in the reciprocal axes of the conventional cell.", "The remaining notes are on the crystal's structure and ground state.", "In a crystal of molecules, the gap in r²SCAN+rVV10 was typically 35 to 45% narrower than by G₀W₀ in our tests."], "values": {"r²SCAN_gap_without_the_coupling_eV": 3.09, "r²SCAN_gap_with_the_coupling_eV": 3.09, "valence_top_at": "zone-boundary point k = (0.5, 0.5, 0.5)", "conduction_bottom_at": "zone-boundary point k = (0, 0.5, 0)", "valence_spin_splitting_meV": 0, "valence_spin_splitting_coefficient_α_eV_Å": 0, "conduction_spin_splitting_meV": 0, "conduction_spin_splitting_coefficient_α_eV_Å": 0}, "structure": {"cell": {"a": 4.393, "b": 4.954, "c": 15.203, "alpha": 90.03, "beta": 83.06, "gamma": 88.91}, "sites": [["C", "2i", 0.0383, 0.4246, 0.2344], ["C", "2i", 0.0374, 0.5729, 0.8522], ["C", "2i", 0.0915, 0.237, 0.087], ["C", "2i", 0.2497, 0.2292, 0.2596], ["C", "2i", 0.2962, 0.0401, 0.1115], ["C", "2i", 0.3323, 0.2392, 0.3508], ["C", "2i", 0.3738, 0.0385, 0.1969], ["C", "2i", 0.3771, 0.9499, 0.536], ["H", "2i", 0.0292, 0.2405, 0.0201], ["H", "2i", -0.0122, 0.4288, 0.6514], ["H", "2i", 0.2014, 0.4227, 0.8701], ["H", "2i", 0.1761, 0.0836, 0.539], ["H", "2i", 0.3118, 0.7457, 0.5201], ["H", "2i", 0.3945, 0.8895, 0.0641], ["H", "2i", 0.405, 0.1059, 0.6642], ["H", "2i", 0.463, 0.1125, 0.7852], ["O", "2i", 0.0919, 0.392, 0.707], ["O", "2i", 0.2299, 0.4264, 0.4027], ["N", "2i", 0.4813, 0.9527, 0.6229]], "relaxed_in": "r²SCAN+rVV10", "starting_structure": "a measured one from the Crystallography Open Database"}, "ground_state": {"method": "r²SCAN+rVV10", "program": "dft", "energy_above_hull_meV_per_atom": 163, "magnetic_order": "none"}, "notes_on_the_results": {"notes": ["Without the coupling, neither edge is a threefold level that lies clear of the other bands, so no split-off energy is given.", "The remaining notes are on the crystal's structure and ground state.", "Its volume ends 7% smaller than in the measured structure from which it began. The calculation leaves out thermal and zero-point expansion."]}, "run_times": {"this_property": ["r²SCAN single point, 2 runs (38 atoms): 7 s (36 k-points) and 15 s (112 k-points) on 16 vCPUs (Intel Xeon).", "r²SCAN single point with band energies, 3 runs (38 atoms, 36 k-points): from 5 s (bands at 30 k-points) to 22 s (bands at 107 k-points) on 16 vCPUs, summing to 36 s.", "r²SCAN+SOC single point with band energies (38 atoms, 36 k-points, with a search for the band edges over many further k-points): 24 s on 16 vCPUs (Intel Xeon).", "Together these used 22 vCPU-minutes."]}}